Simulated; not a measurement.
{"subject": "a clean grain boundary", "material": "W (bcc)", "boundary": "Σ59 (3 3 10)[1-10] symmetric tilt boundary", "method": "Plane-wave PAW DFT in our DFT code, at 0 K, without vibrations or spin–orbit coupling. The cell is a periodic bicrystal of 86 atoms, with two equivalent boundaries about 13 Å apart. r²SCAN relaxed its atoms (to 0.01 eV/Å, from a shaken start in place of the program's test for saddles) and its third vector, with the other two held at r²SCAN's bulk lattice. The boundary's energy is the bicrystal's excess over the perfect crystal, on the same k-points in the plane. The work of separation is the energy to part one boundary into two faces in the same repeat, so it has no plastic work and no larger reconstruction. The faces are as the cut leaves them, and may keep part of the boundary. r²SCAN relaxed the faces on a coarser mesh, and their energy is on the bicrystal's. The values in PBEsol and RPBE are single points on r²SCAN's structures, scaled evenly to each method's own bulk volume. The bicrystal's mesh has 60 k-points, a Gaussian smearing of 0.15 eV is extrapolated to none, and the smooth cutoff's middle is 450 eV in r²SCAN, 450 eV in PBEsol and 450 eV in RPBE. The search for lower electronic states was on for these energies.", "search": "Potentials only proposed the structures. 1,566 trials, many with annealing, varied the grains' slide and the boundary's number of atoms, in repeats of up to 2 coincidence cells. Most ran on the learned potential NEP89, and the learned potential PET-MAD ranked the best. The first two searches, which were independent, ended on the same energy. r²SCAN relaxed 5 candidates, and this is the lowest that ended soundly, or the simplest within 0.003 J/m² plus 0.7% of it. The cut is the weakest that the potential found among 78 flat and wavy ones, with the two weakest compared in r²SCAN.", "lab_check": "This sort missed its lab check, of clean boundaries in metals. The median of three of our higher-energy boundaries stood for a polycrystal. The energies were measured hot, and ours are at 0 K. Works of separation are unchecked.", "our_tests": "These are of samples from all our crystals. Of 62 boundaries searched again, about three times as long and from other seeds, 4 fell by 3 to 5% in energy and no other by over 1%. In 30, grains 1.7 times as thick changed the energy by 1.3% on average (at most 6.5%), and the excess volume by 0.03 Å (10% of its mean). Relaxing 13 again, with no symmetry and the program's own tolerances and test for saddles, left 12 within 0.5%, while one grain of the other transformed. On six, VASP's r²SCAN was within 3% of our DFT code's in the work of separation, and in the energy within 4%, or 0.003 J/m² for a twin of 0.02.", "geometry": {"relation": "The upper grain is the lower one turned by 180° about the boundary's normal.", "disorientation_deg": 46.0, "lower_grain's_directions": {"x": "[1-10]", "y": "[55-3]"}, "r²SCAN_lattice_constants_A": [3.169, 3.169, 3.169], "in_series": ["symmetric tilt about [1-10], at 46.0° (the tilt angle, which is 0° on (001))"]}, "boundary_energy_J_m2": {"r²SCAN": 2.794, "PBEsol": 2.672, "RPBE": 2.473}, "work_of_separation_J_m2": {"r²SCAN": 5.27, "PBEsol": 5.47, "RPBE": 4.59}, "agreement": "The methods agree on the sign of the boundary's energy, and span 11% of r²SCAN's value. The methods agree on the sign of the work of separation, and span 17% of r²SCAN's value.", "r²SCAN_plain_faces": {"about": "r²SCAN relaxed the perfect crystal's slab, 14 Å thick or more and in its smallest repeat, at the flat cut on this plane that the potential found weakest. Where the grains' planes differ, it's the mean of their two slabs. The work to those faces is the work of that cleaving less the boundary's energy.", "work_of_cleaving_the_perfect_crystal_J_m2": 8.04, "work_of_separation_to_those_faces_J_m2": 5.24}, "r²SCAN_form": {"about": "A bond joins atoms within 3.83 Å. An atom is disturbed if its nearest shells, of twelve or more atoms, lie, as a root mean square, over a tenth of the shortest bond from their places in either grain. A hole's radius is the distance from its middle to the nearest nucleus. Counts are for one boundary.", "excess_volume_A3_per_A2": 0.35, "repeat_in_coincidence_cells": 1, "repeat's_area_A2": 54.5, "the_boundary's_plane_is": "no mirror or glide plane", "disturbed_atoms_per_nm2": 31.2, "net_bonds_missing_per_nm2": 12.8, "bonds_cut_in_separation_per_nm2": 53.2, "shortest_distances_A": {"bicrystal": {"W–W": 2.51}, "bulk": {"W–W": 2.74}}, "roomiest_hole's_radius_A": {"bicrystal": 2.28, "bulk": 1.77}}, "r²SCAN_sites": {"about": "The 12 most disturbed of the boundary's unlike sites, and then the bulk's.", "columns": ["element", "height_over_the_boundary_A", "in_each_repeat", "bonds", "shortest_bond_A", "mean_bond_A", "voronoi_volume_A3", "bader_charge_e"], "rows": [["W", 0.23, 1, 11, 2.51, 2.77, 15.1, -0.22], ["W", 0.21, 1, 11, 2.61, 2.82, 16.0, -0.24], ["W", 0.28, 1, 14, 2.69, 3.01, 17.2, -0.07], ["W", 0.5, 1, 16, 2.71, 3.14, 19.7, 0.29], ["W", 0.64, 1, 16, 2.69, 3.2, 20.7, 0.27], ["W", -1.14, 1, 13, 2.67, 2.97, 17.1, -0.04], ["W", -1.23, 1, 13, 2.69, 3.01, 17.9, -0.1], ["W", -1.06, 1, 13, 2.6, 2.91, 15.9, -0.04], ["W", -1.97, 1, 13, 2.61, 2.99, 17.8, 0.02], ["W", 1.54, 1, 13, 2.6, 2.89, 15.5, -0.08], ["W", 1.78, 1, 13, 2.67, 2.95, 17.0, -0.02], ["W", -1.85, 1, 13, 2.51, 2.95, 16.9, 0.02], ["W", "bulk", null, 14, 2.74, 2.93, 15.9, 0.0]]}, "r²SCAN_other_forms": [{"repeat_in_coincidence_cells": 2, "boundary_energy_J_m2": 2.898, "excess_volume_A3_per_A2": 0.33}, {"repeat_in_coincidence_cells": 2, "boundary_energy_J_m2": 2.918, "excess_volume_A3_per_A2": 0.32}], "r²SCAN_structure": {"about": "The relaxed bicrystal, in Cartesian Å. One boundary lies at z = 12.89, and the other at about 0.", "cell": [[4.482, 0.0, 0.0], [0.0, 12.171, 0.0], [0.0, 0.0, 25.787]], "atoms": ["W 1.12 8.89 0.21", "W 3.36 4.19 0.23", "W 3.36 1.45 0.28", "W 1.12 6.19 0.50", "W 3.36 10.95 0.64", "W 1.12 3.52 1.54", "W 3.36 8.29 1.62", "W 1.12 0.82 1.78", "W 3.36 5.67 2.29", "W 1.12 10.39 2.39", "W 3.36 2.87 2.85", "W 1.12 7.67 3.02", "W 3.36 0.22 3.24", "W 1.12 5.00 3.70", "W 3.36 9.75 3.86", "W 1.12 2.25 4.27", "W 3.36 7.07 4.53", "W 1.12 11.79 4.75", "W 3.36 4.35 5.13", "W 1.12 9.14 5.33", "W 3.36 1.66 5.69", "W 1.12 6.45 5.96", "W 3.36 11.19 6.23", "W 1.12 3.73 6.57", "W 3.36 8.53 6.81", "W 1.12 1.05 7.17", "W 3.36 5.81 7.41", "W 1.12 10.59 7.70", "W 3.36 3.12 8.03", "W 1.12 7.91 8.24", "W 3.36 0.47 8.64", "W 1.12 5.19 8.84", "W 3.36 10.01 9.14", "W 1.12 2.50 9.51", "W 3.36 7.24 9.66", "W 1.12 12.03 10.20", "W 3.36 4.58 10.37", "W 1.12 9.38 10.55", "W 3.36 1.85 10.93", "W 1.12 6.56 11.05", "W 3.36 11.43 11.66", "W 1.12 3.96 11.75", "W 3.36 8.69 11.83", "W 3.36 3.29 13.10", "W 1.12 7.98 13.12", "W 1.12 10.72 13.18", "W 3.36 5.98 13.40", "W 1.12 1.22 13.53", "W 3.36 8.65 14.43", "W 1.12 3.88 14.52", "W 3.36 11.35 14.67", "W 1.12 6.50 15.18", "W 3.36 1.78 15.28", "W 1.12 9.30 15.74", "W 3.36 4.50 15.91", "W 1.12 11.95 16.14", "W 3.36 7.17 16.60", "W 1.12 2.42 16.76", "W 3.36 9.92 17.16", "W 1.12 5.10 17.42", "W 3.36 0.38 17.64", "W 1.12 7.82 18.02", "W 3.36 3.04 18.23", "W 1.12 10.51 18.58", "W 3.36 5.72 18.85", "W 1.12 0.98 19.12", "W 3.36 8.45 19.46", "W 1.12 3.64 19.70", "W 3.36 11.12 20.06", "W 1.12 6.37 20.30", "W 3.36 1.58 20.60", "W 1.12 9.05 20.92", "W 3.36 4.27 21.13", "W 1.12 11.71 21.53", "W 3.36 6.98 21.73", "W 1.12 2.16 22.03", "W 3.36 9.67 22.40", "W 1.12 4.93 22.56", "W 3.36 0.14 23.09", "W 1.12 7.59 23.26", "W 3.36 2.79 23.44", "W 1.12 10.32 23.82", "W 3.36 5.61 23.94", "W 1.12 0.74 24.55", "W 3.36 8.21 24.64", "W 1.12 3.48 24.72"]}, "run_times": ["search for the boundary's low forms, on the learned potential NEP89 (in LAMMPS) and the learned potential PET-MAD, 2 runs: 341 to 971 s each on 16 vCPUs (AMD EPYC).", "r²SCAN relaxation of the bulk, in our DFT code (1 atoms): 18 s on 16 vCPUs (AMD EPYC).", "r²SCAN relaxation of one form of the boundary, with single points of it and of the perfect crystal, in our DFT code, 3 runs (84 to 86 atoms): 312 to 638 s each on 16 vCPUs (AMD EPYC, Intel Xeon).", "r²SCAN relaxation of one form of the boundary, with single points of it and of the perfect crystal, in our DFT code, 2 runs (168 to 172 atoms): 624 to 967 s each on 32 vCPUs (AMD EPYC, AMD EPYC 9755).", "r²SCAN single points of the bicrystal and the perfect crystal, in our DFT code (86 atoms): 1,746 s on 16 vCPUs (AMD EPYC).", "search for the weakest cut, on the learned potential PET-MAD (86 atoms): 95 s on 16 vCPUs (AMD EPYC).", "r²SCAN relaxation and single point of the cleaved cell, in our DFT code, 3 runs (48 to 86 atoms): 1,208 to 6,900 s each on 16 vCPUs (AMD EPYC 9755, Intel Xeon, Intel Xeon 6975P-C).", "PBEsol relaxation of the bulk, in our DFT code (1 atoms): 13 s on 16 vCPUs (AMD EPYC).", "PBEsol single points of the bicrystal and the perfect crystal, in our DFT code (86 atoms): 1,519 s on 16 vCPUs (Intel Xeon).", "PBEsol single point of the cleaved cell, in our DFT code (86 atoms): 639 s on 16 vCPUs (Intel Xeon).", "RPBE relaxation of the bulk, in our DFT code (1 atoms): 14 s on 16 vCPUs (AMD EPYC).", "RPBE single points of the bicrystal and the perfect crystal, in our DFT code (86 atoms): 1,558 s on 16 vCPUs (AMD EPYC).", "RPBE single point of the cleaved cell, in our DFT code (86 atoms): 1,124 s on 16 vCPUs (Intel Xeon).", "r²SCAN single points of the bicrystal and the perfect crystal, in our DFT code, 2 runs (168 to 172 atoms): 1,298 to 2,612 s each on 32 vCPUs (AMD EPYC).", "search for the perfect crystal's weakest flat cut, on the learned potential PET-MAD (48 atoms): 25 s on 8 vCPUs (AMD EPYC)."]}